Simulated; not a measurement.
{"formula": "NaAuGa3", "space_group": "I4mm", "property": "relaxed structure and formation energy", "method": {"name": "r²SCAN", "program": "dft", "known_error": "On alloys and other crystals with few anions or none in our tests, it missed measured formation enthalpies by 0.05 eV per atom and volumes by 1.5% on average. Its competing phases and elements may have used any of our builds. Put on one zero, their energies agreed within 0.13 meV per atom in nine of ten, but about one magnetic run in fifty ended in another state."}, "notes": ["A learned potential took the relaxation's first steps, and DFT finished it. No distortion of lower symmetry was looked for, except any that an order of spins or orbitals brings, so the crystal may be unstable against one.", "The values with spin–orbit coupling rest on a further run, with no atom moved. All the others leave it out.", "The hull is built from a list of measured and predicted phases of these elements, in the same method. Most of those were relaxed by a learned potential and then loosely by DFT, which in a few left the potential's cell as it was.", "In our tests the cohesive energies of 22 transition metals missed by 0.4 eV per atom on average, and a compound carries its elements' errors in proportion.", "The states at the Fermi level are averaged over about 0.1 eV.", "A label such as Ga1 counts that element's sites, in the structure's order.", "The formation energy is relative to bcc Na, fcc Au and α-Ga.", "Our list of phases has no other structure of this formula, so none was compared."], "structure": {"cell": {"a": 4.155, "c": 11.425}, "sites": [["Na", "2a", 0, 0, 0], ["Au", "2a", 0, 0, 0.3975], ["Ga", "2a", 0, 0, 0.6172], ["Ga", "4b", 0, 0.5, 0.2556]], "relaxed_in": "r²SCAN", "before_relaxation": {"source": "a calculated one from the Alexandria database", "space_group": "I4mm", "cell": {"a": 4.178, "c": 11.775}, "sites": [["Na", "2a", 0, 0, 0], ["Au", "2a", 0, 0, 0.4012], ["Ga", "2a", 0, 0, 0.6163], ["Ga", "4b", 0, 0.5, 0.2581]]}}, "values": {"formation_energy_eV_per_atom": -0.247, "energy_above_hull_meV_per_atom": 23, "cohesive_energy_eV_per_atom": 2.85, "band_gap_eV": 0.0, "states_at_fermi_level_per_eV_per_atom": 0.37, "unenhanced_sommerfeld_coefficient_mJ_per_K2_per_mol_of_atoms": 0.87, "density_g_per_cm3": 7.22, "volume_Å3_per_atom": 19.73, "magnetic_order": "none", "formation_energy_with_spin_orbit_eV_per_atom": -0.256, "band_gap_with_spin_orbit_eV": 0.0, "states_at_fermi_level_with_spin_orbit_per_eV_per_atom": 0.37, "dimensions_of_bonding": 3, "is_polar": true, "nearest_neighbours_Å": {"Au–Ga": 2.51, "Ga–Ga": 2.61, "Na–Au": 3.16}, "neighbours": {"Na": "4 Au at 3.16 Å and 12 Ga (4 at 3.23, 4 at 3.48 and 4 at 3.58 Å)", "Au": "5 Ga (1 at 2.51 and 4 at 2.64 Å) and 4 Na at 3.16 Å", "Ga1": "1 Au at 2.51 Å, 4 Ga at 2.61 Å and 4 Na at 3.23 Å", "Ga2": "6 Ga (2 at 2.61 and 4 at 2.94 Å), 2 Au at 2.64 Å and 4 Na (2 at 3.48 and 2 at 3.58 Å) [distorted cuboctahedron]"}, "lowest_mixture_of_other_formulas": [{"formula": "NaAuGa2", "space_group": "Cmcm", "share_of_atoms": 0.4, "formation_energy_eV_per_atom": -0.316, "structure_is_by_analogy": true}, {"formula": "NaAu2Ga4", "space_group": "Pnma", "share_of_atoms": 0.35, "formation_energy_eV_per_atom": -0.278}, {"formula": "NaGa4", "space_group": "I4/mmm", "share_of_atoms": 0.25, "formation_energy_eV_per_atom": -0.184, "structure_is_from": "the Materials Project"}], "energy_above_that_mixture_meV_per_atom": 23}, "notes_on_the_results": {"notes": ["The relaxed crystal is itself among the listed phases, one from Alexandria.", "No moments survive from a start with parallel spins."]}, "run_times": {"relaxation_and_ground_state": ["The learned potential PET-MAD, first guess at the structure, which DFT may not use (5 atoms): 10 s on 4 vCPUs (Intel Xeon).", "r²SCAN single point, 4 runs (5 atoms): from 4 s (100 k-points, spin-polarised) to 7 s (864 k-points) on 4 vCPUs (AMD EPYC), summing to 22 s.", "r²SCAN relaxation, 2 runs (5 atoms): 7 s (400 k-points, 5 steps) and 13 s (864 k-points, 6 steps) on 4 vCPUs (AMD EPYC).", "r²SCAN single point with band energies (5 atoms, 512 k-points, bands at 187 k-points): 11 s on 4 vCPUs (AMD EPYC).", "r²SCAN single point with density of states (5 atoms, 243 k-points, 1,944-point k-mesh for the density of states): 10 s on 4 vCPUs (AMD EPYC).", "r²SCAN+SOC single point with density of states (5 atoms, 243 k-points, 1,944-point k-mesh for the density of states): 8 s on 16 vCPUs (AMD EPYC).", "Together these used 7.0 vCPU-minutes."]}}